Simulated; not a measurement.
{"formula": "PbGe(BO3)2", "space_group": "R-3", "property": "spin–orbit splittings at the band edges", "method": {"name": "r²SCAN with spin–orbit coupling", "program": "dft", "known_error": "In our tests on 11 semiconductors with no atom heavier than tellurium, r²SCAN's split-off energies were typically 5% under the measured ones (in Carrier and Wei, arXiv:cond-mat/0403409), while its gaps are usually too narrow, and its spin splittings have had only one test against measurement (Sakano et al., arXiv:1205.3005)."}, "notes": ["The bands, and so the gap, were made self-consistent with spin–orbit coupling, with no atom moved.", "The crystal has an inversion, which with time reversal keeps every level twofold, so no band's spins are split.", "Coordinates of k are in the reciprocal axes of the conventional cell.", "The remaining notes are on the crystal's structure and ground state.", "The gap in r²SCAN is typically 20 to 30% too narrow, by our tests.", "With spin–orbit coupling a gap in r²SCAN is usually too narrow, so it needn't be nearer the real one than the gap without."], "structure": {"cell": {"a": 4.8, "c": 16.592}, "sites": [["Pb", "3a", 0, 0, 0], ["Ge", "3b", 0, 0, 0.5], ["B", "6c", 0, 0, 0.2284], ["O", "18f", 0.0202, 0.4186, 0.8997]], "relaxed_in": "r²SCAN", "starting_structure": "a calculated one, made by putting other elements into a structure from the Materials Project or the Crystallography Open Database and relaxing it with the learned potential PET-OMat"}, "values": {"r²SCAN_gap_without_the_coupling_eV": 4.51, "r²SCAN_gap_with_the_coupling_eV": 4.31, "valence_top_at": "near k = (0.26, 0.13, 1.32)", "conduction_bottom_at": "near k = (0.5, 0, 0.5)", "valence_spin_splitting_meV": 0, "valence_spin_splitting_coefficient_α_eV_Å": 0, "conduction_spin_splitting_meV": 0, "conduction_spin_splitting_coefficient_α_eV_Å": 0}, "ground_state": {"method": "r²SCAN", "program": "dft", "energy_above_hull_meV_per_atom": 26, "magnetic_order": "none"}, "notes_on_the_results": {"notes": ["Without the coupling, neither edge is a threefold level that lies clear of the other bands, so no split-off energy is given."]}, "run_times": {"this_property": ["r²SCAN+SOC single point with band energies (10 atoms, 98 k-points, with a search for the band edges over many further k-points): 11 s on 16 vCPUs (Intel Xeon)."]}}